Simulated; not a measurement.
{"formula": "Pb2Se5", "space_group": "P1", "property": "effective masses", "method": {"name": "r²SCAN+rVV10 without spin–orbit coupling or phonons, as the bare bands' conductivity masses, averaged over each edge's carriers at 300 K", "program": "The DFT code and BoltzTraP2 26.3.1"}, "notes": ["A carrier's mass is the harmonic mean over directions.", "The distance to the next band is the least at one k-point, among the states within 0.1 eV of the edge.", "Spin–orbit coupling on its heavy atoms can change the masses markedly.", "Coordinates of k are in the reciprocal axes of the conventional cell.", "The remaining notes are on the crystal's structure and ground state.", "The ground state's two gaps alone don't show whether spin–orbit coupling has inverted the bands.", "Without spin–orbit coupling, the gap in r²SCAN+rVV10 of a compound of Pb, Bi or Po can be far wider than the real one, as it is in PbTe and Bi₂Te₃."], "caution": "Some of these results are doubtful; see the notes after them.", "values": {"electron_mass_mₑ": 0.32, "electron_masses_by_direction_mₑ": {"at 2° from a": 0.12, "at 2° from the normal to the ac plane": 1.4, "at 3° from c": 3.0}, "electron_density_of_states_mass_mₑ": 1.2, "effective_density_of_conduction_states_at_300_K_per_cm3": 3.1e+19, "conduction_bottom_at": "zone-boundary point k = (0.5, 0, −0.5)", "distance_to_the_next_conduction_band_eV": 0.46, "hole_mass_mₑ": 0.53, "hole_masses_by_direction_mₑ": {"at 24° from [110]": 0.33, "at 19° from the normal to the ab plane": 0.45, "at 12° from [1−10]": 2.2}, "hole_density_of_states_mass_mₑ": 0.65, "effective_density_of_valence_states_at_300_K_per_cm3": 1.3e+19, "valence_top_at": "zone-boundary point k = (0, 0, 0.5)", "distance_to_the_next_valence_band_eV": 0.82}, "structure": {"cell": {"a": 5.412, "b": 6.06, "c": 6.213, "alpha": 95.35, "beta": 94.67, "gamma": 106.42}, "sites": [["Pb", "1a", 0, 0, 0], ["Pb", "1a", 0.2205, 0.483, 0.4666], ["Se", "1a", -0.0156, -0.0627, 0.4948], ["Se", "1a", 0.1411, 0.5626, 0.99], ["Se", "1a", 0.5566, 0.5569, 0.8929], ["Se", "1a", 0.5732, 0.246, 0.2475], ["Se", "1a", 0.5778, 1.0054, 0.5402]], "relaxed_in": "r²SCAN+rVV10", "starting_structure": "a calculated one from the Alexandria database"}, "ground_state": {"method": "r²SCAN+rVV10", "program": "dft", "energy_above_hull_meV_per_atom": 88, "magnetic_order": "none"}, "notes_on_the_results": {"notes": ["The gap of these bands, 0.27 eV, is well under HSE06's with spin–orbit coupling, 0.60, so a light band's mass is probably too light.", "The remaining notes are on the crystal's structure and ground state.", "The crystal's relaxation moved far from the starting structure."], "on_the_method": {"known_error": "These bands' gap is far from HSE06's, which our tests don't cover, and a light band's mass can then be off by a factor of two or more."}}, "run_times": {"this_property": ["r²SCAN+rVV10 single point with band energies, 5 runs (7 atoms, 120 k-points): from 12 s to 21 s (both of those: bands at 320 k-points) on 16 vCPUs (AMD EPYC), summing to 80 s.", "BoltzTraP2, band interpolation and Boltzmann transport (7 atoms, 3 bands, 649 irreducible k-points): 8 s on 4 vCPUs (AMD EPYC).", "Together these used 22 vCPU-minutes."]}}